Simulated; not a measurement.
{"formula": "Cr5Ir", "space_group": "P4/mmm", "property": "Mössbauer parameters", "of": {"nucleus": "193Ir"}, "method": {"name": "r²SCAN", "program": "dft", "known_error": "These runs use the DFT code's usual PAW data, as the ground state did."}, "notes": ["The hyperfine field rests on the calculated magnetic order, leaves out its orbital and dipolar parts, which can be as large, and isn't given as a value. It has hardly been tested at this nucleus, and may be several times off.", "Spin–orbit coupling is left out, which can move the gradients at and beside Ir. In our tests it moved some heavy elements' by next to nothing, and Bi's in Bi₂Se₃ by over half.", "The gradients are those of the magnetic state, whose order, uneven filling of the orbitals or slight distortion can give a site a gradient or an asymmetry that the structure's symmetry forbids.", "The remaining notes are on the crystal's structure and ground state.", "r²SCAN puts the magnetic metals Cr, Fe and Co too low in energy beside many of their compounds, so one that has been made can seem unstable, most of all where that element is among its competing phases.", "r²SCAN can give a metal moments that are too large, or that the real one lacks, and can choose the wrong order.", "r²SCAN's large moments on Cr made several metals' volumes over 5% too large in our tests."], "values": {"sites": {"Ir": {"isomer_shift_mm_per_s": 0.59, "quadrupole_splitting_mm_per_s": -0.14, "Vzz_1e21_V_per_m2": -0.9, "asymmetry": 0, "Vzz_axis": "along c", "contact_hyperfine_field_T": null}}}, "structure": {"cell": {"a": 2.956, "c": 9.037}, "sites": [["Cr", "1a", 0, 0, 0], ["Cr", "2g", 0, 0, 0.3209], ["Cr", "2h", 0.5, 0.5, 0.164], ["Ir", "1d", 0.5, 0.5, 0.5]], "relaxed_in": "r²SCAN", "starting_structure": "a calculated one from the Alexandria database"}, "ground_state": {"method": "r²SCAN", "program": "dft", "energy_above_hull_meV_per_atom": 100, "magnetic_order": "ferrimagnetic"}, "notes_on_the_results": {"notes": ["The parameters are for atoms at rest. Velocities are for the γ ray of 73 keV. The splitting has the sign of eQVzz, for the ground level's tabulated quadrupole moment Q of +751 mb (Stone, IAEA, INDC(NDS)-0833, 2021).", "At Ir the calculation gives a contact hyperfine field of −117.7 T, counted as positive along the crystal's net spin moment.", "By Löwdin's projections in the DFT code, Ir's d orbitals hold 8.00 electrons, and dxy + dx²−y² − (dxz + dyz)/2 − dz² is −0.04, with z along the axis of Vzz. These counts move charge from anions to cations, so they compare only between sites with like neighbours, and to about 0.03 electron. A positive imbalance makes Vzz more positive, but uneven p orbitals, which aren't counted, often outweigh it.", "The isomer shift is against Ir metal, from the density at the nucleus by a straight line that is fitted to the measured shifts of 7 sites. So few sites make the known error itself unsure, and five of them are complex ions, which we calculated in salts of our own choice."]}, "run_times": {"this_property": ["r²SCAN single point with electric field gradients (6 atoms, 4,800 k-points, spin-polarised): 8.1 min on 4 vCPUs (Intel Xeon).", "r²SCAN single point with electric field gradients on a coarser k-mesh as a check (6 atoms, 2,250 k-points, spin-polarised): 2.7 min on 4 vCPUs (Intel Xeon).", "r²SCAN single point (6 atoms, 1,152 k-points, spin-polarised): 85 s on 4 vCPUs (Intel Xeon).", "Together these used 49 vCPU-minutes."]}}